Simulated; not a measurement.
{"formula": "MnRu", "space_group": "Pm-3m", "property": "surface energy and work function", "of": {"face": "(1 1 1)", "termination": "half a plane of Ru, with Mn at 0.86 Å beneath it as cut"}, "method": {"name": "r²SCAN on a slab", "program": "dft", "known_error": "In our r²SCAN tests on four faces of Fe and Ni, work functions were 0.25 to 1.0 eV too low, and Fe's mean surface energy matched measurement; other magnets' are untested."}, "notes": ["The slab was started in the crystal's magnetic order, and no other was tried at the face.", "The surface stress is rough: in our test on one face of a metal, it went from 0.8 to 1.9 N/m with the mesh and the thickness.", "The moments are sizes, for each element's outermost atoms, however deep those lie. Each is within a sphere whose radius is about 0.4 of its atom's shortest bond, so a change in that bond at the face changes the value by that alone.", "The cut leaves half of one plane on each side, and a face that ends in a whole plane can have very different values.", "The cut breaks 38.7 Mn–Ru (2.59 Å), 19.3 Mn–Mn (2.99 Å) and 19.3 Ru–Ru (2.99 Å) bonds per nm², for the two new faces together.", "The slab is bare and stoichiometric. A learned potential (PET-OMat) chose its cut and starting positions, from which r²SCAN relaxed it. A reconstruction may have been missed, and no other thickness was tried.", "The remaining notes are on the crystal's structure and ground state.", "r²SCAN can give a metal moments that are too large, or that the real one lacks, and can choose the wrong order.", "r²SCAN's large moments on Mn made several metals' volumes over 5% too large in our tests."], "values": {"surface_energy_J_per_m2": 2.74, "work_function_eV": 4.13, "tensile_surface_stress_averaged_over_directions_N_per_m": 1.7, "outer_atoms_move_out_from_slab_middle_A": {"Ru": -0.38}, "moment_within_spheres_of_topmost_atoms_μB": {"Mn": 3.94}, "their_moment_within_spheres_in_the_crystal_μB": {"Mn": 3.41}}, "structure": {"cell": {"a": 2.994}, "sites": [["Mn", "1a", 0, 0, 0], ["Ru", "1b", 0.5, 0.5, 0.5]], "relaxed_in": "r²SCAN", "starting_structure": "a calculated one from the Open Quantum Materials Database", "slab": {"atoms": 28, "thickness_A": 12.1, "surface_cell": {"a": 4.23, "b": 7.33, "gamma": 90.0}}}, "ground_state": {"method": "r²SCAN", "program": "dft", "energy_above_hull_meV_per_atom": 0, "magnetic_order": "ferromagnetic"}, "notes_on_the_results": {"notes": ["Another cut of this face gives 2.87 J/m², as the mean of its two sides."]}, "run_times": {"this_property": ["The learned potential PET-OMat, first guess at the structure, which DFT may not use (2 atoms): 6 s on 4 vCPUs (AMD EPYC).", "The learned potential PET-OMat, screening and relaxations of candidate slabs, 3 runs (at most 96 atoms): from 15 s (1 face) to 53 s (7 faces) on 16 vCPUs, summing to 86 s.", "r²SCAN relaxation in a fixed cell, 4 runs (spin-polarised, cell with vacuum): from 23 s (14 atoms, 117 k-points, 6 steps) to 94 s (14 atoms, 81 k-points, 5 steps) on 16 vCPUs, summing to 4.1 min.", "r²SCAN single point, 4 runs (spin-polarised, cell with vacuum): from 28 s (14 atoms, 247 k-points) to 2.2 min (28 atoms, 104 k-points) on 16 vCPUs (Intel Xeon), summing to 4.0 min.", "r²SCAN single point, 4 runs (spin-polarised): from 17 s (2 atoms, 7,942 k-points) to 96 s (4 atoms, 3,952 k-points) on 4 vCPUs (Intel Xeon), summing to 3.6 min.", "Together these used 2.8 vCPU-hours.", "These runs were for 4 cuts of its faces together."]}}